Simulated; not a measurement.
{"formula": "Ti2InC", "space_group": "P6_3/mmc", "property": "the optical frequencies, with the atoms that move in each", "method": {"name": "lattice dynamics at Γ, starting from the crystal as relaxed in RPBE", "program": "our DFT code", "run_in": "RPBE", "as_run": ["Our DFT code calculated the vibrations at Γ by perturbation theory in RPBE, for the relaxed crystal."], "in_general": "The harmonic frequencies at the zone centre of the primitive cell are calculated in the ground state's own method and magnetic order, for a metal or an insulator. They leave out the longitudinal shift, anharmonicity and the rest of the zone, so they can't show that a crystal is stable. Against 15 or more crystals' measurements, r²SCAN's and HSE06's highest frequency was typically 2 or 3% off, more if soft. Our DFT code gives the force constants, or VASP the forces on displaced atoms, from which our own scripts take them. The scripts impose the crystal's symmetry and the acoustic sum rule, and find the modes."}, "notes": ["Our DFT code calculated the vibrations at Γ by perturbation theory in RPBE, for the relaxed crystal."], "structure": {"cell": {"a": 3.167, "c": 14.346}, "sites": [["Ti", "4f", "1/3", "2/3", 0.5776], ["In", "2c", "1/3", "2/3", 0.25], ["C", "2a", 0, 0, 0]], "relaxed_in": "RPBE", "starting_structure": "a calculated one from the Materials Project"}, "values": {"lowest_optical_vibration_at_Γ_in_cm⁻¹": 62, "highest_vibration_at_Γ_without_the_longitudinal_shift_in_cm⁻¹": 609}, "notes_on_the_results": {"notes": ["Optical vibrations at Γ in cm⁻¹, each with the element that has the largest share of its kinetic energy: 62 (×2, 100% In), 80 (×2, 89% Ti), 91 (×2, 48% In), 120 (98% In), 136 (90% Ti), 184 (48% In), 250 (×2, 100% Ti), 253 (×2, 100% Ti), 353 (100% Ti), 361 (98% Ti), 558 (89% C), 567 (90% C), 607 (×2, 89% C), 609 (×2, 89% C).", "Each element's frequency in cm⁻¹, if one of its atoms moved in every primitive cell, all in step, with the other atoms held, as a root mean square over sites and directions: Ti 255, In 91 and C 562. That leaves out the forces between an atom and its own copies, the nearest 3.2 Å away, so an atom that moved alone could be far faster. The root mean square of all the frequencies at Γ, with the three acoustic ones as zero, is 337 cm⁻¹."]}, "run_times": {"this_calculation": ["Our DFT code, RPBE DFPT Γ-point phonons with their ground state (8 atoms, 1,024 k-points): 1.9 min on 16 vCPUs (AMD EPYC)."]}}